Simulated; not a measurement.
{"formula": "CaRhAs", "space_group": "P2_13", "property": "optical response and colour of a metal", "method": {"name": "r²SCAN", "program": "dft", "known_error": "In our tests on 21 metals, its reflectance near 633 nm missed the measured one by 4 percentage points in the median, but by 19 to 28 in copper, TiN and AuAl₂, and in an earlier test by 38 in VN."}, "notes": ["The spectrum is that of independent particles, without local fields or spin–orbit coupling. The free electrons' damping isn't calculated, but taken as 0.1 eV. The transitions between bands are smeared by 0.1 eV, and their lifetimes, which would smooth peaks and dips, are left out.", "A reflectance is a flat surface's at normal incidence, and the colour is that of its mirror reflection in daylight. They and ε are means over polarisations. The film is free-standing and has that mean ε, and the sunlight is AM1.5G. The sphere is far smaller than the wavelength, and a value for a range is a mean over photon energy. The dip is the lowest clear local minimum from 390 to 750 nm, and its place is only rough.", "The lowest plasmon is taken as the first energy at which ε₁ rises through zero with an ε₂ under 2, or under 5 if that zero is sharp. The strongest peak of energy loss can lie far higher. Over 8 eV ε₁ often grazes zero, so the plasmon can be many eV wide, and another zero could have counted. Its energy hasn't been tested against measurement."], "caution": "The crystal's structure or ground state is in some doubt; see the notes after the results.", "values": {"unscreened_plasma_energy_of_free_electrons_eV": 2.44, "lowest_plasmon_eV": 12.86, "interband_onset_eV": null, "reflectance_percent": {"450 nm": 48, "550 nm": 49, "633 nm": 53, "650 nm": 52}, "permittivity_at_633_nm": {"ε1": -0.72, "ε2": 18}, "dip_in_reflectance": {"wavelength_nm": 490, "reflectance_percent": 43}, "interband_ε2": {"0.5 eV": 41, "0.75 eV": 42, "1 eV": 35, "1.25 eV": 24, "1.5 eV": 15, "2 eV": 17, "3 eV": 11, "5 eV": 5.1}, "plasmonic_quality_−ε1/ε2_at_633_nm": 0.04, "colour_CIELAB": {"L*": 75, "a*": 5, "b*": 1, "C*": 5}, "sunlight_absorbed_by_an_opaque_piece_percent": 47, "daylight_through_a_10_nm_film_percent": 32, "absorption_of_a_small_sphere_in_water_um2_per_um3": {"400 to 700 nm": 20, "700 to 1350 nm": 6.8}, "mean_interband_ε2_from_800_to_2500_nm": 31}, "structure": {"cell": {"a": 6.363}, "sites": [["Ca", "4a", 0.112, 0.112, 0.112], ["Rh", "4a", 0.4204, 0.4204, 0.4204], ["As", "4a", 0.8212, 0.8212, 0.8212]], "relaxed_in": "r²SCAN", "starting_structure": "a calculated one from the Alexandria database"}, "ground_state": {"method": "r²SCAN", "program": "dft", "energy_above_hull_meV_per_atom": 53, "magnetic_order": "none"}, "notes_on_the_results": {"notes": ["The mean ε₁ first rises through zero at 0.31 eV, but with an ε₂ of 37 that is too damped to count as a plasmon. The lowest zero that is sharp, or has little loss, is the plasmon at 12.86 eV.", "Up to 8 eV, the mean ε₂ of the transitions between bands has local peaks of 41 at 0.7 eV and 5.9 at 5.7 eV. It is already over 1 at 0.3 eV, the lowest energy that is looked at, so no onset is given. A clear window, in which it stays under 1 just above the plasmon, is looked for only where the plasmon lies under 5 eV.", "Between 0.5 and 5 eV, a small sphere of it in water absorbs with its most prominent peak at 3.92 eV, where its cross-section for each volume is 60 μm² per μm³ and ε is −0.35 + 4.9i. The sphere's plasmon needs ε₁ near −3.5 and a small ε₂.", "The remaining notes are on the crystal's structure and ground state.", "Another structure of this formula, one from Alexandria in space group P-62m, lies 40 meV per atom below the crystal."]}, "run_times": {"this_property": ["r²SCAN single point with independent-particle optics (12 atoms, 250 k-points, 199 bands, k·p interpolation between the k-points): 2.1 min on 4 vCPUs (Intel Xeon)."]}}